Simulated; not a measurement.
{"formula": "Sr6Mg7H26", "space_group": "C2/m", "property": "Bader charges", "method": {"name": "r²SCAN, with Bader's analysis of the density", "program": "our DFT code", "known_error": "In our tests on over 100 crystals, our DFT code's and VASP's mean charges of an element differed by 0.01 e in the median, and by about 0.3 e at most, in perchlorates, where our DFT code's match a calculation with all the electrons."}, "notes": ["Sites are numbered by element in the order of the structure's list, and are given only where an element's atoms differ by 0.05 e or more.", "A Bader charge is not an oxidation state: in a salt it's usually smaller, and in an alloy it also counts how the atoms share the space.", "Our own script averages the atoms' charges, and gives any maximum of the density on a bond between two like atoms of a non-metal or metalloid to those atoms.", "The remaining notes are on the crystal's structure and ground state.", "The measured crystal that matches it was made under high pressure, and may be only metastable at normal pressure.", "The gap in r²SCAN is typically 20 to 30% too narrow, by our tests."], "structure": {"cell": {"a": 18.14, "b": 5.618, "c": 11.549, "beta": 128.45}, "sites": [["Sr", "4i", 0.1443, 0, 0.4064], ["Sr", "4i", 0.1598, 0, 0.9018], ["Sr", "4i", 0.3512, 0, 0.8455], ["Mg", "2a", 0, 0, 0], ["Mg", "4h", 0, 0.2441, 0.5], ["Mg", "4i", 0.2783, 0, 0.2901], ["Mg", "4i", 0.4844, 0, 0.2207], ["H", "4i", 0.0931, 0, 0.5771], ["H", "4i", 0.1291, 0, 0.1684], ["H", "4i", 0.3503, 0, 0.0763], ["H", "4i", 0.3849, 0, 0.6708], ["H", "4i", 0.4122, 0, 0.4231], ["H", "8j", 0.0124, 0.2264, 0.6789], ["H", "8j", 0.0263, 0.2535, 0.9162], ["H", "8j", 0.2452, 0.2588, 0.6193], ["H", "8j", 0.2483, 0.2662, 0.8537]], "relaxed_in": "r²SCAN", "starting_structure": "a calculated one from the Materials Project"}, "values": {"mean_charges_e": {"Sr": 1.53, "Mg": 1.66, "H": -0.8}, "charges_of_unlike_sites_e": {"H1": -0.81, "H2": -0.8, "H3": -0.76, "H4": -0.78, "H5": -0.85, "H6": -0.82, "H7": -0.82, "H8": -0.77, "H9": -0.77}, "mean_basin_volumes_Å3": {"Sr": 18.7, "Mg": 5.7, "H": 11.9}}, "ground_state": {"method": "r²SCAN", "program": "our DFT code", "energy_above_hull_meV_per_atom": 3, "magnetic_order": "none"}, "run_times": {"this_property": ["Our DFT code, r²SCAN single point with Bader charges (39 atoms, 80 k-points): 13 s on 16 vCPUs (AMD EPYC)."]}}